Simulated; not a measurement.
{"formula": "Ra2ZrSnO6", "space_group": "Fm-3m", "property": "spin–orbit splittings at the band edges", "method": {"name": "r²SCAN with spin–orbit coupling", "program": "dft", "known_error": "In our tests on 11 semiconductors with no atom heavier than tellurium, r²SCAN's split-off energies were typically 5% under the measured ones (in Carrier and Wei, arXiv:cond-mat/0403409), while its gaps are usually too narrow, and its spin splittings have had only one test against measurement (Sakano et al., arXiv:1205.3005)."}, "notes": ["The bands, and so the gap, were made self-consistent with spin–orbit coupling, with no atom moved.", "The crystal has an inversion, which with time reversal keeps every level twofold, so no band's spins are split.", "The remaining notes are on the crystal's structure and ground state.", "Nearly all the compounds of Ra from which the hull is built are copies of like elements' compounds, so a missing competing phase is likelier than usual.", "The gap in r²SCAN is typically 20 to 30% too narrow, by our tests."], "structure": {"cell": {"a": 8.42}, "sites": [["Ra", "8c", 0.25, 0.25, 0.25], ["Zr", "4a", 0, 0, 0], ["Sn", "4b", 0.5, 0.5, 0.5], ["O", "24e", 0.2512, 0, 0]], "relaxed_in": "r²SCAN", "starting_structure": "a guess, made by putting other elements into another crystal's structure, with its cell estimated from like compounds, by learned potentials and a fit to DFT's volumes"}, "values": {"r²SCAN_gap_without_the_coupling_eV": 4.43, "r²SCAN_gap_with_the_coupling_eV": 4.43, "valence_top_at": "Γ", "conduction_bottom_at": "X", "valence_spin_splitting_meV": 0, "valence_spin_splitting_coefficient_α_eV_Å": 0, "conduction_spin_splitting_meV": 0, "conduction_spin_splitting_coefficient_α_eV_Å": 0}, "ground_state": {"method": "r²SCAN", "program": "dft", "energy_above_hull_meV_per_atom": 0, "magnetic_order": "none"}, "notes_on_the_results": {"notes": ["Without the coupling, the valence edge at Γ is a threefold level. With it, the second pair of levels there lies under 1 meV lower than the first, and the third 18 meV lower. The closest fit to one threefold level has a split-off energy of 18 meV. That doesn't count as a value, since without the coupling another level lies only 239 meV beyond it, and may be among those pairs.", "Without the coupling, the conduction edge isn't a threefold level that lies clear of the other bands, so it gets no split-off energy."]}, "run_times": {"this_property": ["r²SCAN+SOC single point with band energies (10 atoms, 4×4×4 k-mesh, with a search for the band edges over many further k-points): 36 s on 16 vCPUs (Intel Xeon)."]}}